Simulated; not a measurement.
{"formula": "Rh3Te2", "space_group": "Cmcm", "property": "optical response and colour of a metal", "method": {"name": "r²SCAN", "program": "dft", "known_error": "In our tests on 21 metals, its reflectance near 633 nm missed the measured one by 4 percentage points in the median, but by 19 to 28 in copper, TiN and AuAl₂, and in an earlier test by 38 in VN."}, "notes": ["The spectrum is that of independent particles, without local fields or spin–orbit coupling. The free electrons' damping isn't calculated, but taken as 0.1 eV. The transitions between bands are smeared by 0.1 eV, and their lifetimes, which would smooth peaks and dips, are left out.", "A reflectance is a flat surface's at normal incidence, and the colour is that of its mirror reflection in daylight. They and ε are means over polarisations. The film is free-standing and has that mean ε, and the sunlight is AM1.5G. The sphere is far smaller than the wavelength, and a value for a range is a mean over photon energy. The dip is the lowest clear local minimum from 390 to 750 nm, and its place is only rough.", "The lowest plasmon is taken as the first energy at which ε₁ rises through zero with an ε₂ under 2, or under 5 if that zero is sharp. The strongest peak of energy loss can lie far higher. Over 8 eV ε₁ often grazes zero, so the plasmon can be many eV wide, and another zero could have counted. Its energy hasn't been tested against measurement.", "The remaining notes are on the crystal's structure and ground state.", "A real form can lie above another if it is made at high pressure or temperature. DFT can also misrank two forms, as r²SCAN puts rutile above anatase, and hcp Co above bcc."], "values": {"unscreened_plasma_energy_of_free_electrons_eV": 3.73, "least_unscreened_plasma_energy_over_polarisations_eV": 3.03, "polarisation_of_plasmon_and_onset": "along a", "lowest_plasmon_eV": 21.72, "interband_onset_eV": null, "reflectance_percent": {"450 nm": 55, "550 nm": 51, "633 nm": 54, "650 nm": 55}, "permittivity_at_633_nm": {"ε1": -0.39, "ε2": 20}, "dip_in_reflectance": {"wavelength_nm": 550, "reflectance_percent": 51}, "interband_ε2": {"0.5 eV": 47, "0.75 eV": 41, "1 eV": 36, "1.25 eV": 27, "1.5 eV": 23, "2 eV": 19, "3 eV": 13, "5 eV": 7.6}, "plasmonic_quality_−ε1/ε2_at_633_nm": 0.02, "colour_CIELAB": {"L*": 78, "a*": 2, "b*": -2, "C*": 3}, "sunlight_absorbed_by_an_opaque_piece_percent": 41, "daylight_through_a_10_nm_film_percent": 24, "width_of_hyperbolic_range_eV": 0.0, "absorption_of_a_small_sphere_in_water_um2_per_um3": {"400 to 700 nm": 15, "700 to 1350 nm": 5.1}, "mean_interband_ε2_from_800_to_2500_nm": 34}, "structure": {"cell": {"a": 3.712, "b": 12.534, "c": 7.754}, "sites": [["Rh", "4c", 0, 0.4637, 0.25], ["Rh", "8f", 0, 0.3391, 0.5602], ["Te", "4a", 0, 0, 0], ["Te", "4c", 0, 0.2534, 0.25]], "relaxed_in": "r²SCAN", "starting_structure": "a measured one from the Crystallography Open Database"}, "ground_state": {"method": "r²SCAN", "program": "dft", "energy_above_hull_meV_per_atom": 36, "magnetic_order": "none"}, "notes_on_the_results": {"notes": ["The DFT code found the electrons' ground state again for the spectrum, with its own PAW datasets, at the structure that an earlier build had relaxed. The spectrum's ε₁ includes, at each photon energy, the part from the empty bands above those that are summed, and from the atoms' cores where their datasets allow that.", "The free electrons' plasma energy is 3.73 eV (4.8 along a, 3.0 along b and 3.1 along c). The plasmon is given for light polarised along a, where the crystal conducts best. That polarisation's ε₁ first rises through zero at 4.60 eV, but with an ε₂ of 7.1 that is too damped to count as a plasmon. The lowest zero that is sharp, or has little loss, is the plasmon at 21.72 eV.", "For light polarised along a, the ε₂ of the transitions between bands is already over 1 at 0.3 eV, the lowest energy that is looked at, so no onset is given. A clear window, in which it stays under 1 just above the plasmon, is looked for only where the plasmon lies under 5 eV.", "At 633 nm, by axis, ε is −6.4 + 20i along a, 3.4 + 20i along b and 1.8 + 19i along c. Depending on the polarisation, it reflects 61% along a, 51% along b and 51% along c, a contrast of 10 points.", "The absorption of a small sphere of it in water has no strong, clear peak between 0.5 and 5 eV, but rises to 55 μm² per μm³ by 5 eV. The sphere's plasmon needs ε₁ near −3.5 and a small ε₂.", "From 5.02 eV to 7.72 eV, ε₁ is negative for one polarisation and positive for another, and that is the widest of several such stretches. But to count as hyperbolic it has to be larger in size than ε₂ in both, and no such range is 0.05 eV wide. Within that stretch it comes nearest at 6.35 eV, where ε is −0.82 + 5.8i along a, 0.42 + 6.1i along b and 0.76 + 5.4i along c.", "The remaining notes are on the crystal's structure and ground state.", "Another structure of this formula, one from Alexandria in space group P2_1/m, lies 26 meV per atom below the crystal."]}, "run_times": {"this_property": ["r²SCAN single point with independent-particle optics (10 atoms, 400 k-points, 86 empty bands, k·p interpolation between the k-points): 2.1 min on 16 vCPUs (Intel Xeon)."]}}